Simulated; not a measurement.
{"formula": "La3Au4Zn2", "space_group": "Amm2", "property": "electric field gradients and quadrupole couplings", "method": {"name": "r²SCAN", "program": "dft", "known_error": "These runs use's own PAW data, which differ from the ground state's."}, "notes": ["The gradients are for atoms at rest. Vzz is the tensor's principal value of largest size. A coupling is the size of eQVzz/h, for the isotope's tabulated quadrupole moment Q (Stone, IAEA, INDC(NDS)-0833, 2021). A site's number counts its element's sites in the structure's order.", "Spin–orbit coupling is left out, which can move the gradients at and beside Au. In our tests it moved some heavy elements' by next to nothing, and Bi's in Bi₂Se₃ by over half."], "caution": "Some of these results are doubtful; see the notes after them.", "structure": {"cell": {"a": 4.029, "b": 13.108, "c": 7.968}, "sites": [["La", "2a", 0, 0, 0], ["La", "4d", 0, 0.1924, 0.3803], ["Au", "2a", 0, 0, 0.6181], ["Au", "2b", 0.5, 0, 0.3237], ["Au", "4e", 0.5, 0.1768, 0.074], ["Zn", "4e", 0.5, 0.1238, 0.714]], "relaxed_in": "r²SCAN", "starting_structure": "a guess, made by putting other elements into another crystal's structure, and relaxing or resizing it with learned potentials"}, "values": {"sites": {"La1": {"Vzz_1e21_V_per_m2": -3.14, "asymmetry": 0.84, "isotope": "139La", "quadrupole_coupling_size_MHz": 15.7, "highest_NQR_line_MHz": 3.1}, "La2": {"Vzz_1e21_V_per_m2": -1.65, "asymmetry": 0.75, "isotope": "139La", "quadrupole_coupling_size_MHz": 8.22, "highest_NQR_line_MHz": 1.65}, "Au1": {"Vzz_1e21_V_per_m2": 13.0, "asymmetry": 0.5, "Vzz_axis": "along c", "isotope": "197Au", "quadrupole_coupling_size_MHz": 171, "highest_NQR_line_MHz": 89.2}, "Au2": {"Vzz_1e21_V_per_m2": 12.2, "asymmetry": 0.6, "Vzz_axis": "along a", "isotope": "197Au", "quadrupole_coupling_size_MHz": 162, "highest_NQR_line_MHz": 85.7}, "Au3": {"Vzz_1e21_V_per_m2": 27.5, "asymmetry": 0.48, "Vzz_axis": "along a", "isotope": "197Au", "quadrupole_coupling_size_MHz": 363, "highest_NQR_line_MHz": 188}, "Zn": {"Vzz_1e21_V_per_m2": 1.18, "asymmetry": 0.15, "isotope": "67Zn", "quadrupole_coupling_size_MHz": 3.49, "highest_NQR_line_MHz": 1.04}}}, "ground_state": {"method": "r²SCAN", "program": "dft", "energy_above_hull_meV_per_atom": 36, "magnetic_order": "none"}, "notes_on_the_results": {"notes": ["By Löwdin's projections in the DFT code, Au1's d orbitals hold 9.66 electrons, and dxy + dx²−y² − (dxz + dyz)/2 − dz² is +0.02, with z along the axis of Vzz; Au2's d orbitals hold 9.64 electrons, and dxy + dx²−y² − (dxz + dyz)/2 − dz² is +0.01, with z along the axis of Vzz; Au3's d orbitals hold 9.58 electrons, and dxy + dx²−y² − (dxz + dyz)/2 − dz² is +0.02, with z along the axis of Vzz. These counts move charge from anions to cations, so they compare only between sites with like neighbours, and to about 0.03 electron. A positive imbalance makes Vzz more positive, but uneven p orbitals, which aren't counted, often outweigh it.", "The gradient at Au1, Au2 and Au3 is less sure than the known error says. Those of linear gold(I) were 11 to 38% too small, and those of square-planar gold(III) up to 1.9 mm/s off, most of all where the measured one is near zero.", "At La1, La2 and Zn, a coarser mesh of k-points may change the gradient by up to a quarter, or by 0.04 × 10²¹ V/m² where it is small.", "Where the asymmetry is near 1, Vzz's sign and axis say little.", "The remaining notes are on the crystal's structure and ground state.", "The crystal lies 36 meV per atom above another structure of this formula, one from OQMD in space group C2/m."]}, "run_times": {"this_property": ["r²SCAN single point with electric field gradients (9 atoms, 1,920 k-points): 94 s on 16 vCPUs (Intel Xeon).", "r²SCAN single point with electric field gradients on a coarser k-mesh as a check (9 atoms, 864 k-points): 1.7 min on 4 vCPUs (Intel Xeon).", "r²SCAN single point (9 atoms, 420 k-points): 70 s on 4 vCPUs (Intel Xeon).", "Together these used 37 vCPU-minutes."]}}